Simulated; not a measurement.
{"formula": "YCuS2", "space_group": "P2_12_12_1", "property": "spin–orbit splittings at the band edges", "method": {"name": "r²SCAN with spin–orbit coupling", "program": "dft", "known_error": "In our tests on 11 semiconductors with no atom heavier than tellurium, r²SCAN's split-off energies were typically 5% under the measured ones (in Carrier and Wei, arXiv:cond-mat/0403409), while its gaps are usually too narrow, and its spin splittings have had only one test against measurement (Sakano et al., arXiv:1205.3005)."}, "notes": ["The bands, and so the gap, were made self-consistent with spin–orbit coupling, with no atom moved.", "The remaining notes are on the crystal's structure and ground state.", "r²SCAN puts Cu's and Ag's filled d levels too high, so such a compound's gap is typically 0.6 to 1.1 eV too narrow, and can close."], "caution": "The crystal's structure or ground state is in some doubt; see the notes after the results.", "structure": {"cell": {"a": 4.21, "b": 6.058, "c": 12.557}, "sites": [["Y", "4a", 0.2272, 0.1864, 0.1233], ["Cu", "4a", 0.0061, 0.311, 0.6286], ["S", "4a", 0.2266, 0.1126, 0.7766], ["S", "4a", 0.2331, 0.5242, 0.9803]], "relaxed_in": "r²SCAN", "starting_structure": "a calculated one from the Materials Cloud three-dimensional crystals database, as copied in the data set Massive Atomic Diversity"}, "values": {"r²SCAN_gap_without_the_coupling_eV": 1.34, "r²SCAN_gap_with_the_coupling_eV": 1.33, "valence_top_at": "Γ", "conduction_bottom_at": "Γ", "valence_spin_splitting_meV": 1, "valence_spin_splitting_coefficient_α_eV_Å": "under 0.05", "conduction_spin_splitting_meV": 0, "conduction_spin_splitting_coefficient_α_eV_Å": "under 0.05"}, "ground_state": {"method": "r²SCAN", "program": "dft", "energy_above_hull_meV_per_atom": 52, "magnetic_order": "none"}, "notes_on_the_results": {"notes": ["Without the coupling, neither edge is a threefold level that lies clear of the other bands, so no split-off energy is given.", "Spins at the valence edge: the band's two branches lie 1.1 meV apart. The edge lies 0.013 Å⁻¹ from Γ, where time reversal makes them meet, and under 1 meV higher than the band there. Near Γ they have no splitting that is linear in k, or one with a coefficient under 0.05 eV Å.", "Spins at the conduction edge: the band's two branches lie within 1 meV of each other. Near Γ they have no splitting that is linear in k, or one with a coefficient under 0.05 eV Å.", "The remaining notes are on the crystal's structure and ground state.", "The crystal lies 52 meV per atom above another structure of this formula, one from the Materials Project in space group Pnma."]}, "run_times": {"this_property": ["r²SCAN+SOC single point with band energies (16 atoms, 30 k-points, with a search for the band edges): 8.8 min on 16 vCPUs (Intel Xeon)."]}}